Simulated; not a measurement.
{"formula": "ScZnAl", "space_group": "P6_3/mmc", "property": "Bader charges", "method": {"name": "r²SCAN, with Bader's analysis of the density", "program": "our DFT code", "known_error": "In our tests on over 100 crystals, our DFT code's and VASP's mean charges of an element differed by 0.01 e in the median, and by about 0.3 e at most, in perchlorates, where our DFT code's match a calculation with all the electrons."}, "notes": ["A Bader charge is not an oxidation state: in a salt it's usually smaller, and in an alloy it also counts how the atoms share the space.", "Our own script averages the atoms' charges, and gives any maximum of the density on a bond between two like atoms of a non-metal or metalloid to those atoms.", "Electrons between the atoms, as in an electride, count as an atom's unless the density has a maximum there."], "caution": "The crystal's structure or ground state is in some doubt; see the notes after the results.", "values": {"mean_charges_e": {"Sc": 1.42, "Zn": -1.66, "Al": 0.24}, "mean_basin_volumes_Å3": {"Sc": 12.1, "Zn": 24.1, "Al": 16.7}}, "structure": {"cell": {"a": 4.366, "c": 6.418}, "sites": [["Sc", "2a", 0, 0, 0], ["Zn", "2c", "1/3", "2/3", 0.25], ["Al", "2d", "1/3", "2/3", 0.75]], "relaxed_in": "r²SCAN", "starting_structure": "a calculated one from the Alexandria database"}, "ground_state": {"method": "r²SCAN", "program": "our DFT code", "energy_above_hull_meV_per_atom": 16, "magnetic_order": "ferromagnetic", "kind_of_order_is_decided_in_this_method": false}, "notes_on_the_results": {"notes": ["The remaining notes are on the crystal's structure and ground state.", "The crystal lies 16 meV per atom above another structure of this formula, one from our own calculations in space group P6_3mc.", "The magnetic order is undecided, since the lowest states are too close to rank with confidence. DFT often gives a metal weak moments that the real one lacks, so this one's may not be real."]}, "run_times": {"this_property": ["Our DFT code, r²SCAN single point with Bader charges (6 atoms, 968 k-points, spin-polarised): 54 s on 4 vCPUs (AMD EPYC)."]}}